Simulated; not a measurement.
{"formula": "LiFeInF6", "space_group": "P4_2nm", "property": "Bader charges", "method": {"name": "r²SCAN+U (U = 2.5 eV on Fe), with Bader's analysis of the density", "program": "our DFT code", "known_error": "In our tests on over 100 crystals, our DFT code's and VASP's mean charges of an element differed by 0.01 e in the median, and by about 0.3 e at most, in perchlorates, where our DFT code's match a calculation with all the electrons."}, "notes": ["A Bader charge is not an oxidation state: in a salt it's usually smaller, and in an alloy it also counts how the atoms share the space.", "Our own script averages the atoms' charges, and gives any maximum of the density on a bond between two like atoms of a non-metal or metalloid to those atoms.", "The remaining notes are on the crystal's structure and ground state.", "In our tests on five chlorides and bromides, the gap in r²SCAN with a U was up to 1.5 eV too narrow. We have tested no fluoride, whose gap may be several eV too narrow.", "r²SCAN+U can choose the wrong magnetic order, or give one to a crystal that really has none."], "caution": "The crystal's structure or ground state is in some doubt; see the notes after the results.", "structure": {"cell": {"a": 4.762, "c": 9.668}, "sites": [["Li", "2a", 0, 0, 0], ["Fe", "2a", 0, 0, 0.3302], ["In", "2a", 0, 0, 0.6626], ["F", "4c", 0.1934, 0.1934, 0.1602], ["F", "4c", 0.2006, 0.2006, 0.498], ["F", "4c", 0.1997, 0.1997, 0.8291]], "relaxed_in": "r²SCAN+U (U = 2.5 eV on Fe)", "starting_structure": "a calculated one from the Alexandria database"}, "values": {"mean_charges_e": {"Li": 0.93, "Fe": 1.61, "In": 2.2, "F": -0.79}, "mean_basin_volumes_Å3": {"Li": 3.1, "Fe": 9.7, "In": 11.2, "F": 14.3}}, "ground_state": {"method": "r²SCAN+U", "program": "our DFT code", "energy_above_hull_meV_per_atom": 10, "magnetic_order": "antiferromagnetic", "kind_of_order_is_decided_in_this_method": false}, "notes_on_the_results": {"notes": ["The remaining notes are on the crystal's structure and ground state.", "The magnetic order is undecided, since the lowest states are too close to rank with confidence.", "The gap depends on the order: in r²SCAN+U and on the same k-points, another state, with a net moment of 4.0 μB per formula unit, has a gap that is 0.12 eV narrower."]}, "run_times": {"this_property": ["Our DFT code, r²SCAN+U single point with Bader charges (36 atoms, 96 k-points, spin-polarised): 74 s on 16 vCPUs (Intel Xeon)."]}}